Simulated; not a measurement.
{"formula": "K2Na2Sm4Nb2O13", "space_group": "C2/c", "property": "orbital make-up of the electronic states", "method": {"name": "r²SCAN, with Löwdin's projections of the states", "program": "our DFT code", "known_error": "In our tests on 61 crystals, our DFT code and VASP agreed within 0.05 eV on a centre and 1 point on a share nine times in ten, but another choice of orbitals often changes a share by 10 to 60% of itself, and typically moves a centre by 0.1 eV, or by 0.3 for an early metal's d and 0.7 for a metal's p."}, "notes": ["Our DFT code projects the states on free atoms' orbitals, made orthogonal by Löwdin's method, and our own script averages over energy, so counts and shares are approximate.", "A shell's centre is the mean energy of the middle 80% of its filled states, over all its element's atoms, and its marks are the means around their 10% and 90% points. Its count includes its share of the bonds, so a formally empty shell has one too.", "What a shell has below the lowest energy that is counted, as in the 2s bands of N, O and F, is left out, so its count can be short.", "Energies are from the valence-band top, and states are counted down to −12 eV, or −17 for K 3p. A shell may have gaps between its marks, so its centre is a mean and needn't be a level. Weight in a distant band can pull a mark far out, and the centre too.", "The shares of the highest filled and the lowest empty state are means over any states that are degenerate with them. Those within 0.3 eV can differ, since a flatter band nearby can outweigh that state.", "The rest of the states lies in shells that aren't named, such as most elements' outer s, or in no orbital, as between the atoms. Most metals' empty p shells aren't projected on, so their neighbours' counts and shares take in part of that weight.", "The d shell of Sm is wide enough to take in part of the neighbours' states, so its weight in the filled states can be too high.", "The remaining notes are on the crystal's structure and ground state.", "Sm is calculated as trivalent, with its 4f electrons held in the core, so their moment and levels are left out. Its PAW file is pslibrary's, regenerated with an added f projector that was set by agreement with VASP.", "Sm's empty 4f level may really lie below the conduction band, and narrow the gap.", "The gap in r²SCAN is usually too narrow, unless a real 4f level lies inside it."], "structure": {"cell": {"a": 24.155, "b": 5.67, "c": 11.223, "beta": 116.48}, "sites": [["K", "8f", 0.2492, 0.0527, 0.1329], ["Na", "8f", 0.159, 0.4627, 0.5232], ["Sm", "8f", 0.0632, 0.0461, 0.9503], ["Sm", "8f", 0.0631, 0.4627, 0.6727], ["Nb", "8f", 0.1515, 0.0337, 0.2833], ["O", "4e", 0, 0.7423, 0.25], ["O", "8f", 0.0011, 0.2514, 0.4759], ["O", "8f", 0.1019, 0.2304, 0.3411], ["O", "8f", 0.1308, 0.1917, 0.639], ["O", "8f", 0.1324, 0.2721, 0.1403], ["O", "8f", 0.1352, 0.2259, 0.8771], ["O", "8f", 0.2357, 0.0639, 0.3764]], "relaxed_in": "r²SCAN", "starting_structure": "a measured one from the Crystallography Open Database"}, "values": {"filled_shells": {"K 3p": {"electrons_per_atom": 6.0, "centre_eV": -12.43, "lower_mark_eV": -12.5, "upper_mark_eV": -12.3}, "Sm 5d": {"electrons_per_atom": 1.2, "centre_eV": -2.1, "lower_mark_eV": -3.5, "upper_mark_eV": -0.8}, "Nb 4d": {"electrons_per_atom": 2.6, "centre_eV": -3.36, "lower_mark_eV": -3.7, "upper_mark_eV": -2.6}, "O 2p": {"electrons_per_atom": 4.9, "centre_eV": -1.72, "lower_mark_eV": -3.4, "upper_mark_eV": -0.4}}, "shares_within_0.3_eV_of_the_valence_band_top_percent": {"O 2p": 94, "Sm 5d": 2, "the rest": 3}, "shares_within_0.3_eV_of_the_conduction_band_bottom_percent": {"Nb 4d": 67, "O 2p": 20, "Sm 5d": 7, "the rest": 6}, "shares_of_the_highest_filled_state_percent": {"O 2p": 95, "Sm 5d": 3, "the rest": 2}, "shares_of_the_lowest_empty_state_percent": {"Nb 4d": 67, "O 2p": 18, "Sm 5d": 7, "the rest": 9}}, "ground_state": {"method": "r²SCAN", "program": "our DFT code", "energy_above_hull_meV_per_atom": 0, "magnetic_order_without_4f_moments": "none"}, "notes_on_the_results": {"notes": ["The highest energy at which K 3p holds most of the states is −12.31 eV, and the next band begins 8.45 eV above that."]}, "run_times": {"this_property": ["Our DFT code, r²SCAN single point with density of states (46 atoms, 75 k-points, 600-point k-mesh for the density of states): 4.4 min on 16 vCPUs (AMD EPYC)."]}}